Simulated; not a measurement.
{"series": "Capture at the (+2/+1) level of Sn on a cation's site, in several hosts", "what_changes": "the host", "about": "These values are gathered from the members' own records, and the series may have further members that aren't given here. A pair of members is compared in the methods that have both. The methods disagree on it if two put it in opposite orders, each by more than any stated margin, and it's otherwise too close to tell if one is within that margin. Signs are counted likewise. A percentage is null where the mean size is within the margin. Agreement between methods doesn't show that they're right.", "quantities": [{"quantity": "the level above the valence band, in eV", "methods_and_checks": ["DFT, in supercells of 120 to 224 sites, with the screened hybrid HSE06, r²SCAN with 1/ε∞ of exact exchange (DD-r²SCAN), the middle-range hybrid HISS and plain r²SCAN. Each has its own band edges and its own curves, along the line between the two charges' minima. A small v is a vacancy. HSE06's levels passed their lab check, missing 55 measured ones, mostly in Si, Ge and GaN, by 0.13 eV on average (10% of the gap), while HISS's and r²SCAN's failed it. HSE06's differences within a host missed by 0.14 eV, nearly their own mean size, its only three in oxides were about 0.4 eV too shallow, and no gate oxide or silicon nitride was checked."], "members": [{"member": "Sn_Cd in zinc-blende CdTe", "HSE06": 0.67, "DD-r²SCAN": 0.74, "HISS": 0.86, "r²SCAN": 0.38}, {"member": "Sn_Zn in zinc-blende ZnTe", "HSE06": 0.73, "DD-r²SCAN": 0.77, "HISS": 0.94, "r²SCAN": 0.4}, {"member": "Sn_Zn in zinc-blende ZnSe", "HSE06": 1.22, "DD-r²SCAN": 1.35, "HISS": 1.53, "r²SCAN": 0.78}, {"member": "Sn_Zn in wurtzite ZnO", "note": "It's outside the gap in r²SCAN.", "HSE06": 2.32, "DD-r²SCAN": 2.85, "HISS": 3.1, "r²SCAN": 1.27}, {"member": "Sn_Zn in zinc-blende ZnS", "HSE06": 1.63, "DD-r²SCAN": 1.86, "HISS": 2.04, "r²SCAN": 1.06}, {"member": "Sn_Mg in rock-salt MgO", "note": "+1 is never the stable charge.", "HSE06": 4.64, "DD-r²SCAN": 6.01, "HISS": 5.57, "r²SCAN": 3.82}], "agreement": {"margin": 0.03, "all methods": {"on_each_member's_sign": {"agree": 6, "disagree": 0}, "on_each_pair's_order": {"agree": 14, "disagree": 0, "too_close_to_tell": 1}}, "DD-r²SCAN against HSE06": {"on_each_member's_sign": {"agree": 6, "disagree": 0}, "on_each_pair's_order": {"agree": 14, "disagree": 0, "too_close_to_tell": 1}, "mean_difference": 0.395, "mean_absolute_difference_as_percent_of_the_mean_size": 21.1, "mean_absolute_difference_in_changes_between_members_as_percent_of_their_mean_size": 32.5}, "HISS against HSE06": {"on_each_member's_sign": {"agree": 6, "disagree": 0}, "on_each_pair's_order": {"agree": 15, "disagree": 0}, "mean_difference": 0.472, "mean_absolute_difference_as_percent_of_the_mean_size": 25.2, "mean_absolute_difference_in_changes_between_members_as_percent_of_their_mean_size": 22.0}, "r²SCAN against HSE06": {"on_each_member's_sign": {"agree": 6, "disagree": 0}, "on_each_pair's_order": {"agree": 14, "disagree": 0, "too_close_to_tell": 1}, "mean_difference": -0.583, "mean_absolute_difference_as_percent_of_the_mean_size": 31.2, "mean_absolute_difference_in_changes_between_members_as_percent_of_their_mean_size": 21.6}}}, {"quantity": "the mean of the two charges' relaxation energies, in eV", "methods_and_checks": ["DFT, in supercells of 120 to 224 sites, with the screened hybrid HSE06, r²SCAN with 1/ε∞ of exact exchange (DD-r²SCAN), the middle-range hybrid HISS and plain r²SCAN. Each has its own band edges and its own curves, along the line between the two charges' minima. A small v is a vacancy. These missed their lab check: 20 in HSE06, mostly in GaN, were too large by 0.17 eV on average (53% of their mean), as an offset and not a factor, though changes within a host were good to 28%."], "members": [{"member": "Sn_Cd in zinc-blende CdTe", "HSE06": 0.38, "DD-r²SCAN": 0.39, "HISS": 0.42, "r²SCAN": 0.33}, {"member": "Sn_Zn in zinc-blende ZnTe", "HSE06": 0.33, "DD-r²SCAN": 0.34, "HISS": 0.37, "r²SCAN": 0.29}, {"member": "Sn_Zn in zinc-blende ZnSe", "HSE06": 0.52, "DD-r²SCAN": 0.55, "HISS": 0.59, "r²SCAN": 0.48}, {"member": "Sn_Zn in wurtzite ZnO", "note": "HSE06's, DD-r²SCAN's, HISS's and r²SCAN's rest on an extended curve.", "HISS": 0.61}, {"member": "Sn_Zn in zinc-blende ZnS", "HSE06": 0.72, "DD-r²SCAN": 0.76, "HISS": 0.81, "r²SCAN": 0.67}, {"member": "Sn_Mg in rock-salt MgO", "note": "+1 is never the stable charge. HSE06's and r²SCAN's rest on an extended curve.", "HSE06": 1.58, "DD-r²SCAN": 1.73, "HISS": 1.77, "r²SCAN": 1.52}]}, {"quantity": "the classical barrier to capturing an electron, in eV, where the level is in the gap and the curves give one under 2.5", "methods_and_checks": ["DFT, in supercells of 120 to 224 sites, with the screened hybrid HSE06, r²SCAN with 1/ε∞ of exact exchange (DD-r²SCAN), the middle-range hybrid HISS and plain r²SCAN. Each has its own band edges and its own curves, along the line between the two charges' minima. A small v is a vacancy. These missed their lab check: half of 16 in HSE06 were 0.12 to 2.3 eV where the measured activation energy is under 0.09, so a high one doesn't show that the real capture is slow."], "members": [{"member": "Sn_Cd in zinc-blende CdTe", "note": "HSE06's, DD-r²SCAN's, HISS's and r²SCAN's rest on an extended curve."}, {"member": "Sn_Zn in zinc-blende ZnTe", "note": "HSE06's, DD-r²SCAN's, HISS's and r²SCAN's rest on an extended curve."}, {"member": "Sn_Zn in zinc-blende ZnSe", "note": "HSE06's, DD-r²SCAN's, HISS's and r²SCAN's rest on an extended curve."}, {"member": "Sn_Zn in wurtzite ZnO", "note": "HSE06's, DD-r²SCAN's and HISS's rest on an extended curve.", "HSE06": 0.01, "DD-r²SCAN": 0.01, "HISS": 0.01}, {"member": "Sn_Zn in zinc-blende ZnS", "note": "HSE06's, DD-r²SCAN's, HISS's and r²SCAN's rest on an extended curve.", "HSE06": 0.45, "DD-r²SCAN": 0.67, "HISS": 0.44}, {"member": "Sn_Mg in rock-salt MgO", "note": "+1 is never the stable charge. HSE06's, DD-r²SCAN's, HISS's and r²SCAN's rest on an extended curve.", "HSE06": 0.03, "HISS": 0.07, "r²SCAN": 0.04}]}, {"quantity": "the classical barrier to capturing a hole, in eV, where the level is in the gap and the curves give one under 2.5", "methods_and_checks": ["DFT, in supercells of 120 to 224 sites, with the screened hybrid HSE06, r²SCAN with 1/ε∞ of exact exchange (DD-r²SCAN), the middle-range hybrid HISS and plain r²SCAN. Each has its own band edges and its own curves, along the line between the two charges' minima. A small v is a vacancy. These missed their lab check: half of 16 in HSE06 were 0.12 to 2.3 eV where the measured activation energy is under 0.09, so a high one doesn't show that the real capture is slow."], "members": [{"member": "Sn_Cd in zinc-blende CdTe", "HSE06": 0.08, "r²SCAN": 0.0}, {"member": "Sn_Zn in zinc-blende ZnTe", "r²SCAN": 0.02}, {"member": "Sn_Zn in zinc-blende ZnSe", "r²SCAN": 0.07}, {"member": "Sn_Zn in wurtzite ZnO", "note": "HSE06's rests on an extended curve."}, {"member": "Sn_Zn in zinc-blende ZnS", "HSE06": 0.38, "DD-r²SCAN": 0.55, "HISS": 0.61, "r²SCAN": 0.09}, {"member": "Sn_Mg in rock-salt MgO", "note": "+1 is never the stable charge."}]}]}